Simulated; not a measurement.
{"material": "WSTe on PbI₂", "family": "stacked monolayers of unlike semiconductors", "design": {"first": "PbI2", "second": "WSTe"}, "what": "The band offsets of one monolayer on another. The barrier for an electron is the second sheet's conduction edge less the first's, and for a hole the first's valence edge less the second's. Where a sheet's two faces are of different elements, the one named last faces the other sheet. A polar sheet's free structure may be given either way up. No sheet's stability was tested. Structures are Cartesian, in Å.", "method": "The programs are VASP 6.6.1 (our patched build r9) and our DFT code, both without spin polarisation. Each free sheet is relaxed in r²SCAN+rVV10 in VASP, within its structure type, after a rough relaxation in PBEsol. Its band edges against the vacuum are from HSE06 in VASP, plus a shift by spin–orbit coupling. Its r²SCAN edges, which are given for comparison, are also VASP's, without the coupling. For PbI₂, the spin–orbit shift is the difference between HSE06's bands with and without the coupling, in our DFT code. That sheet's bands are then interpolated onto a finer k-mesh, with the help of r²SCAN's bands with the coupling, also from our DFT code. For WSTe, the spin–orbit shift is from r²SCAN in VASP. The rise in the vacuum level across WSTe is from HSE06 in VASP, without the coupling. A slightly strained common cell gives the spacing, the binding and the dipole that joining makes, which is added to the offsets. The stack is relaxed in r²SCAN+rVV10 in VASP, with no dipole correction. Its binding and dipole are from single points in r²SCAN+rVV10 in our DFT code, with a dipole correction and without spin–orbit coupling. The common cell stands for a twisted or incommensurate stack, on which the spacing and binding depend. The sheets' mixing of states and screening of each other are left out, as are excitons, and an alloy is one ordered cell. The check against measurements used only VASP, with spin–orbit shifts from r²SCAN, so the steps in our DFT code are untested against measurement.", "check_against_measurements": {"summary": "No barrier for electrons was scored against a measurement in this family. Five between dichalcogenides of Mo, W or Pt were missed by 0.07 eV on average (Baranowski 2017, Li 2021, Catanzaro 2023, Zhao 2024, Zhang 2025). The one that was found for another sheet, from MoS₂ into BN, is converted from two measurements for holes that disagree (Xing 2020, Huberich 2026), and the calculation is 1.3 eV under their mean. The barrier for holes failed its check, mostly through doubtful measurements that it missed by up to 2.8 eV, as from WSe₂ into SnS₂ (Zribi 2019). It was 0.4 to 0.5 eV too small into BN from three dichalcogenides (Ulstrup 2019, Sushko 2020, Magorrian 2022), and 0.4 too large from MoSe₂ into PbI₂ (Xiao 2020). From WS₂ into GaS it is 0.97 eV, against 0.58 for stoichiometric GaS and 0.92 for a sulphur-poor film (Lu 2021). The least change below is a guess from those misses. No binding energy was checked.", "properties": {"barrier for electrons": {"bar": "unchecked", "least_change_taken_as_resolved": "0.6 eV"}}, "failed": {"barrier for holes": "an error in a change of 1.12 eV, against a bar of 0.35 and 1.07 for predicting no change, mostly through three doubtful measurements among nine"}}, "caution": "Some of these results are doubtful; see the notes after them.", "first": {"name": "PbI2", "formula": "PbI2", "structure_type": "octahedra, like CdI₂", "edges_against_the_facing_vacuum_eV": {"r2SCAN": {"valence": -6.648, "conduction": -3.652}, "HSE06": {"valence": -6.923, "conduction": -3.611}, "HSE06_with_spin_orbit_shift": {"valence": -6.747, "conduction": -4.297}}, "edges_in_this_cell's_zone": ["0.29 Å⁻¹ from Γ", "Γ"], "gap_eV": 2.45, "least_direct_gap_eV": 2.702, "vacuum_rise_from_far_to_facing_side_eV": 0.0, "before_relaxing": {"symbols": ["I", "Pb", "I"], "cell": [[4.4902, 0.0, 0.0], [-2.2451, 3.888627, 0.0], [0.0, 0.0, 17.543427]], "positions": [[0.0, 2.592418, 7.0], [0.0, 0.0, 8.771713], [2.2451, 1.296209, 10.543427]]}, "relaxed": {"symbols": ["I", "Pb", "I"], "cell": [[4.564774, 0.0, 0.0], [-2.282387, 3.95321, 0.0], [0.0, 0.0, 17.767776]], "positions": [[-0.0, 2.635473, 7.0], [-0.0, 0.0, 8.883888], [2.282387, 1.317737, 10.767776]]}}, "second": {"name": "WSTe", "formula": "WTeS", "structure_type": "trigonal prisms, like MoS₂", "edges_against_the_facing_vacuum_eV": {"r2SCAN": {"valence": -4.419, "conduction": -3.064}, "HSE06": {"valence": -4.64, "conduction": -2.903}, "HSE06_with_spin_orbit_shift": {"valence": -4.597, "conduction": -2.948}}, "edges_in_this_cell's_zone": ["0.06 Å⁻¹ from Γ", "K"], "gap_eV": 1.649, "least_direct_gap_eV": 1.746, "vacuum_rise_from_far_to_facing_side_eV": -1.481, "before_relaxing": {"symbols": ["S", "W", "Te"], "cell": [[3.1702, 0.0, 0.0], [-1.5851, 2.745474, 0.0], [0.0, 0.0, 17.635568]], "positions": [[0.0, 1.830316, 7.0], [0.0, 0.0, 8.583144], [0.0, 1.830316, 10.635568]]}, "relaxed": {"symbols": ["S", "W", "Te"], "cell": [[3.349885, 0.0, 0.0], [-1.674943, 2.901086, 0.0], [0.0, 0.0, 17.371237]], "positions": [[-0.0, 1.934057, 7.0], [-0.0, 0.0, 8.476005], [-0.0, 1.934057, 10.371237]]}}, "alignment": "type II, with electrons in PbI₂ and holes in WSTe, 0.30 eV apart", "barriers_from_first_into_second_eV": {"electron": 1.351, "hole": -2.151}, "stack": {"principal_strains": [[-0.0145, -0.0145], [0.0152, 0.0152]], "spacing_A": 3.853, "rigid_binding_meV_per_A2": 12.15, "rise_of_second_sheet_by_the_dipole_eV": 0.002, "before_relaxing": {"symbols": ["I", "Pb", "I", "I", "Pb", "I", "I", "Pb", "I", "I", "Pb", "I", "S", "W", "Te", "S", "W", "Te", "S", "W", "Te", "S", "W", "Te", "S", "W", "Te", "S", "W", "Te", "S", "W", "Te"], "cell": [[8.997243, 0.0, 0.0], [-4.498621, 7.791841, 0.0], [0.0, 0.0, 24.766013]], "positions": [[0.0, 2.59728, 7.0], [0.0, 0.0, 8.883888], [2.249311, 1.298641, 10.767776], [-2.24931, 6.493201, 7.0], [-2.24931, 3.895921, 8.883888], [0.0, 5.194561, 10.767776], [4.498622, 2.59728, 7.0], [4.498621, 0.0, 8.883888], [6.747932, 1.298641, 10.767776], [2.249311, 6.493201, 7.0], [2.249311, 3.895921, 8.883888], [4.498622, 5.194561, 10.767776], [5.451282, 0.912081, 17.766013], [6.736602, 2.39624, 16.290008], [5.451282, 0.912081, 14.394776], [2.880641, 3.138321, 17.766013], [4.165961, 4.622481, 16.290008], [2.880641, 3.138321, 14.394776], [-2.26064, 7.590802, 17.766013], [3.523301, 1.28312, 16.290008], [-2.26064, 7.590802, 14.394776], [0.31, 5.364561, 17.766013], [1.595321, 6.848721, 16.290008], [0.31, 5.364561, 14.394776], [-0.33266, 2.025201, 17.766013], [0.95266, 3.509361, 16.290008], [-0.33266, 2.025201, 14.394776], [3.523301, 6.477681, 17.766013], [0.31, 0.17, 16.290008], [3.523301, 6.477681, 14.394776], [6.093942, 4.251441, 17.766013], [-1.61798, 5.735601, 16.290008], [6.093942, 4.251441, 14.394776]]}, "relaxed": {"symbols": ["I", "Pb", "I", "I", "Pb", "I", "I", "Pb", "I", "I", "Pb", "I", "S", "W", "Te", "S", "W", "Te", "S", "W", "Te", "S", "W", "Te", "S", "W", "Te", "S", "W", "Te", "S", "W", "Te"], "cell": [[8.997243, 0.0, 0.0], [-4.498621, 7.791841, 0.0], [0.0, 0.0, 25.031931]], "positions": [[0.001037, 2.596228, 7.001123], [0.00012, 0.001167, 8.912882], [2.250236, 1.303622, 10.843427], [-2.248426, 6.493975, 7.001204], [-2.249391, 3.896024, 8.910657], [-0.00568, 5.192138, 10.822588], [4.497888, 2.596776, 7.0], [4.498784, 0.001714, 8.909565], [6.754242, 1.300734, 10.841846], [2.250119, 6.494895, 7.001469], [2.251536, 3.894175, 8.910626], [4.499314, 5.19092, 10.845146], [5.449558, 0.914555, 18.025865], [6.737242, 2.394962, 16.562135], [5.444759, 0.909497, 14.693261], [2.881824, 3.140589, 18.024763], [4.165662, 4.623133, 16.560912], [2.879908, 3.140751, 14.684883], [-2.262122, 7.590895, 18.024964], [3.519237, 1.28505, 16.565607], [-2.26059, 7.584377, 14.691041], [0.309589, 5.362999, 18.031931], [1.597985, 6.85157, 16.574458], [0.313743, 5.365958, 14.708609], [-0.334206, 2.023489, 18.023936], [0.954209, 3.505176, 16.569389], [-0.329649, 2.026448, 14.685053], [3.525334, 6.475544, 18.025657], [0.309174, 0.170221, 16.56472], [3.519837, 6.482933, 14.689077], [6.091419, 4.249809, 18.020616], [-1.620283, 5.734525, 16.570635], [6.098298, 4.250057, 14.685483]]}}, "notes_on_the_results": {"warnings": ["PbI₂ isn't polar when free, but distorts in the stack. By our DFT code's single point on that sheet alone, the vacuum level then rises by 0.04 eV across it (2% of the smaller gap), from the first sheet's side to the second's. The dipole and the barriers leave that step out. It may be an artefact of relaxing a polar stack with no dipole correction."]}, "run_times": ["HSE06 bands of a free sheet in our DFT code, on 12×12 k-points (3 atoms): 80 s on 16 vCPUs (Intel Xeon).", "HSE06 bands of a free sheet with spin–orbit coupling in our DFT code, on 12×12 k-points (3 atoms): 552 s on 16 vCPUs (Intel Xeon).", "r²SCAN bands of a free sheet with spin–orbit coupling in our DFT code, on 24×24 k-points (3 atoms): 36 s on 16 vCPUs (Intel Xeon).", "single point in r²SCAN+rVV10, in our DFT code, 3 runs (12 to 33 atoms): 30 to 42 s each on 8 vCPUs (AMD EPYC, Intel Xeon)."]}